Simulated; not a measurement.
{"film": "amorphous Ga–Zn oxide (Ga:Zn = 1:5)", "defect": "an oxygen vacancy", "method": "Plane-wave PAW DFT in VASP 6.6.1, with the potentials In_d, Ga_d_GW, Zn, O and H, at 450 eV, in a periodic amorphous cell of about 72 metal atoms, made self-consistent at the one k-point (¼, ¼, ¼). Each run begins with a rough one in PBEsol, which in a charged cell gives a BRMIX warning, as it starts from neutral atoms. Every run is a single point at a structure that r²SCAN relaxed in our DFT code, in a cell that a learned potential had quenched. A defect's structure is a minimum from a search about one site. It needn't be the lowest there, nor its charge the stable one. The cell has one defect for about 100 O, and a uniform background cancels any charge. Its O are matched to the perfect film's by the least movement, which also names any vacant site, and a distance from the defect is from the nearest of that site and its H. r²SCAN and LAK are meta-GGAs, and HSE06 is a screened hybrid. A shift is a core electron's binding energy, as XPS sees it, less its element's mean in the perfect cell. An initial-state shift has no hole, and is that of the depth of r²SCAN's 1s level, for the metals too. A shift with the hole comes from the cost in total energy of taking an electron from one atom's O 1s, In 3d, Ga 2p or Zn 2p shell and out of the cell, while the valence electrons relax, without spin, and the atoms and the other core electrons are held. That cost less the 1s level's depth is set against its mean over eight O, or two atoms of that metal, drawn at random from the perfect cell, and the difference is added to the initial-state shift. A defect's cell is aligned with the perfect one on the levels of the half of the atoms that lie furthest from the defect. The atoms described are any hydroxyl's O, the nearest metal to any H on metal and, where electrons are trapped, the nearby metal or pair of metals whose spheres gain most s electrons in r²SCAN. Beside an H, those must also match the metals that hold the electrons in our DFT code. If that leaves no O or no metal, the most changed one is added, which is that within 4 Å whose 1s level the defect moves most, up or down. In, Ga and Zn count as bonded to O within 2.65, 2.35 and 2.5 Å, and to H within 2.45, 2.2 and 2.25, and H to O within 1.3.", "film's_making": "The film is modelled by 7 cubic, periodic and stoichiometric cells of 150 atoms, with no surface and no hydrogen of their own. A learned potential cooled each from a melt, at 30 K/ps from 1,900 to 700 K, at no pressure. Most compositions were cooled more slowly, but those like this one then tend to crystallise. 1 more of this film's cells was dropped for beginning to crystallise. r²SCAN relaxed the cells to zero pressure, though a cube keeps a shear stress of about 1 GPa, and aged them: it put a vacancy (neutral, and +2) or a proton at each O, or a hydride beside each metal atom, relaxed, undid that and relaxed again, and kept any form that was over 0.04 eV lower with no O–O or metal–metal bond. A wider search can still find lower ones. A sputtered or ALD film isn't made so, and its structure may differ.", "known_errors": "An initial-state shift can have the wrong sign beside a defect: in our first 450 or so defects, r²SCAN's hole added 0.4 to 1.0 eV at a hydroxyl, and took 0.3 to 1.0 eV from a metal with trapped electrons, 0.2 ± 0.1 from a hydride's metal and 0.1 ± 0.2 from an O beside a vacancy. Beside a charged defect that was alone, with no free carriers, the shifts would be roughly 0.2 eV higher for each positive charge and lower for each negative one, which can be 100% of them, and that isn't added. The few drawn atoms leave the zero of the shifts with a hole unsure by about 0.04 eV, or 8% of a shift of 0.5 eV. In five defects' cells, a cutoff of 600 eV or four k-points moved r²SCAN's shifts by at most 0.01 eV, or 2% of their mean size. Between gases, such shifts were within about 5% of those of PySCF with all electrons, though each metal had only two or three gases. No larger cell was tried, and no second code has repeated a film.", "lab_check": "Against hydroxyls' measured O 1s shifts in eight crystalline hydroxides and oxyhydroxides, r²SCAN's were 14% (0.16 eV) off on average, mostly too small, which passes our bar of 25%. LAK's and HSE06's were 12% off. In amorphous InGaZnO₄, ZnGa₂O₄ and ZnAl₂O₄, seven separations of O 1s from a metal's line, less the same in that metal's own oxide, were 92% (0.23 eV) off in r²SCAN, which misses that bar, though the sources themselves scatter by 0.1 to 0.3 eV. The shifts of metal–metal bonds in GaSe and InSe had the right sign and were 33% too small, but are too few for a test. No shift at a vacancy or a hydride was checked.", "series": "XPS shifts: oxygen vacancies in amorphous Ga–Zn oxide (Ga:Zn = 1:5)", "cell": {"name": "cell 4, site 96", "atoms_with_no_defect": "Ga12 Zn60 O78", "side_Å": 12.46, "film's_density_g/cm³": 5.27}, "charge": "+2", "metals_about_the_vacant_site_in_the_perfect_film": "Ga2Zn", "atoms_within_4_Å_of_the_defect_or_described_below,_by_their_numbers_in_this_cell,_xyz_in_Å": "the vacant site: 0.00 0.00 0.00; Ga 9: -2.03 -0.09 -0.48; Zn 16: 0.17 -2.16 1.44; O 125: -1.67 -0.82 -2.04; O 78: -2.10 1.71 -0.54; O 73: -2.54 -0.73 1.10; O 96: 1.87 -1.27 1.80; O 143: 2.34 1.59 -0.64; Zn 20: 2.67 0.55 1.19; O 115: 1.62 -0.40 -2.72; Ga 5: 1.75 1.40 -2.46; Zn 14: -0.16 -1.22 -3.15; Zn 50: -1.80 -0.19 2.87; Zn 56: -0.84 3.03 -1.33; Zn 54: -0.64 2.83 1.93; O 117: 0.56 -2.78 -2.03; O 108: -0.92 -3.34 0.51; O 127: -0.37 -1.60 3.17; O 146: 0.15 2.22 -2.85; Ga 2: 2.22 -2.02 -2.04; O 87: 0.05 3.70 0.37; O 72: -1.18 1.56 3.17", "atoms": [{"line": "O 1s of atom 78", "is": "the most changed O within 4 Å", "neighbours_(and_how_many_O_each_metal_has)": "Ga at 1.80 Å (3 O), Ga at 1.86 Å (4 O), Zn at 1.99 Å (4 O)", "from_the_defect_Å": 2.76, "in_the_perfect_film": "Ga at 1.83 Å (4 O), Ga at 1.84 Å (4 O), Zn at 1.96 Å (4 O)", "moved_from_there_Å": 0.25, "initial-state_shift_in_r²SCAN_eV": 0.6, "of_which_the_change_from_the_perfect_film_eV": 0.78, "shift_with_the_hole_eV": {"r²SCAN": 0.87, "LAK": 0.9, "HSE06": 0.95}}, {"line": "Ga 2p of atom 9", "is": "the most changed metal within 4 Å", "neighbours": "O at 1.76, 1.78 and 1.80 Å; nearest metal Zn at 3.00 Å", "from_the_defect_Å": 2.09, "in_the_perfect_film": "O at 1.83, 1.84, 1.84 and 1.86 Å; nearest metal Ga at 3.00 Å", "moved_from_there_Å": 0.25, "initial-state_shift_in_r²SCAN_eV": 1.21, "of_which_the_change_from_the_perfect_film_eV": 1.41, "shift_with_the_hole_eV": {"r²SCAN": 1.14, "LAK": 1.12, "HSE06": 1.31}}], "other_atoms_within_4_Å": {"columns": "the atom (and its neighbours), its distance from the defect in Å, its initial-state shift in r²SCAN, and the change in that from the perfect film, in eV", "rows": ["Zn 16 (3 O, was 4 O) 2.60 0.99 1.07", "O 125 (GaZn2) 2.76 0.53 0.71", "O 73 (GaZn2) 2.87 0.67 0.74", "O 96 (Zn4) 2.89 0.43 0.46", "O 143 (GaZn3) 2.90 0.53 -0.03", "Zn 20 (4 O) 2.98 0.23 0.34", "O 115 (Ga2Zn) 3.19 0.26 0.13", "Ga 5 (4 O) 3.33 0.51 0.32", "Zn 14 (4 O) 3.38 0.18 0.03", "Zn 50 (4 O) 3.39 -0.26 0.18", "Zn 56 (4 O) 3.42 0.11 0.20", "Zn 54 (3 O) 3.48 0.59 -0.09", "O 117 (Ga2Zn) 3.49 0.07 0.06", "O 108 (GaZn2) 3.50 0.23 0.40", "O 127 (Zn4) 3.57 -0.17 0.33", "O 146 (GaZn3) 3.62 0.49 0.24", "Ga 2 (4 O) 3.63 0.10 0.07", "O 87 (Zn4) 3.72 0.37 -0.02", "O 72 (Zn4) 3.72 -0.18 0.02"]}, "initial-state_shifts_in_r²SCAN_of_the_cell's_77_O": {"mean_change_from_the_perfect_film_of_the_12_within_4_Å_eV": 0.32, "greatest_eV": {"here": 0.89, "at_the_same_sites_in_the_perfect_film": 0.91}, "number_over_+0.8_eV": {"here": 1, "at_the_same_sites_in_the_perfect_film": 1}}, "rough_addition_to_the_shifts_beside_the_defect_if_it_were_alone,_with_no_background_or_free_carriers,_as_a_point_charge_in_the_film's_calculated_static_permittivity_eV": 0.48, "mean_seconds_for_one_hole_on_16_vCPUs,_with_the_last_two_starting_from_r²SCAN's_orbitals": {"the start in PBEsol": 177, "r²SCAN": 211, "LAK": 244, "HSE06": 2048}, "run_times": ["r²SCAN ground state, with core levels and field gradients, in VASP, 2 runs (149 to 150 atoms): 409 to 489 s each on 16 vCPUs (AMD EPYC).", "single points with a core hole in r²SCAN, then LAK, then HSE06, in VASP, 2 runs (149 atoms): 2,640 to 2,720 s each on 16 vCPUs (AMD EPYC, Intel Xeon).", "LAK ground state, with core levels and field gradients, in VASP (149 atoms): 568 s on 16 vCPUs (Intel Xeon).", "HSE06 ground state, with core levels and field gradients, in VASP (149 atoms): 3,067 s on 16 vCPUs (AMD EPYC)."]}